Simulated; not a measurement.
{"formula": "BaGeOF4", "space_group": "Pbcm", "property": "point defect", "of": {"defect": "F vacancy", "site": ["F", "8e", 0.321, 0.5837, 0.517]}, "method": {"name": "HSE06 supercell at one k-point, with the atoms held where r²SCAN left them after a search in PBEsol, and corrected for its size", "program": "VASP 6.6.1, with our DFT code for the band gap and the permittivities, and pydefect 0.10.1 for the correction", "known_error": "Seven anion vacancies' levels were 0.5 eV from measured ones on average."}, "notes": ["The remaining notes are on the crystal's structure and ground state.", "The gap of a halide in r²SCAN is typically 25 to 35% too narrow, by our tests."], "caution": "Some of these results are doubtful; see the notes after them.", "values": {"host_band_gap_eV": 6.28, "stable_charges": [1, -1], "further_charges_may_be_stable": true, "transition_levels": [{"charges": "+1/-1", "above_valence_band_eV": 4.22, "below_conduction_band_eV": 2.06}]}, "structure": {"cell": {"a": 5.304, "b": 13.34, "c": 5.34}, "sites": [["Ba", "4d", 0.2362, 0.1008, 0.25], ["Ge", "4d", 0.1994, 0.8234, 0.25], ["O", "4c", 0.941, 0.25, 0], ["F", "4d", 0.0809, 0.4093, 0.25], ["F", "4d", 0.4902, 0.2689, 0.25], ["F", "8e", 0.321, 0.5837, 0.517]], "relaxed_in": "r²SCAN", "starting_structure": "a guess, made by putting other elements into another crystal's structure, and relaxing or resizing it with learned potentials"}, "ground_state": {"method": "r²SCAN", "program": "our DFT code", "energy_above_hull_meV_per_atom": 0, "magnetic_order": "none"}, "notes_on_the_results": {"notes": ["Charges from +1 to −1 were calculated, in a supercell of 112 atoms whose images lie 10.7 Å apart. There, at one mean-value k-point, away from Γ, VASP relaxed seven defect structures with PBEsol, and then, with r²SCAN, the best at each charge that the defect held. A relaxation stops, often at its first step in the second functional, once it is predicted to gain under 4 meV more in the first or 8 meV in the second, and that gain is counted. One that runs out of steps may have up to 50 meV left. The size correction (after Kumagai and Oba) uses a static permittivity of 8.7 to 11.4 by axis. Of three sites it is on the one that is lowest at a charge of +1, by 0.16 and 0.22 eV in PBEsol. Its other charges were started only there, and on another site its levels may differ.", "VASP then ran HSE06 on three of the defect's structures and on the perfect cell, with the atoms held. Those are the states that were stable in r²SCAN or might become so, and the hybrid hasn't tested any other charge. The valence-band top is the perfect cell's highest level, moved by r²SCAN's step from its k-point to the true top, and the gap of 6.3 eV is HSE06's by our DFT code.", "As the Fermi level rises through the gap, the defect's charge seems to go from +1 to −1. (+1/−1) lies 4.22 eV above the valence-band top and 2.06 eV below the conduction-band bottom. It takes more than one electron at once (negative U), and there the charge 0 lies 0.25 eV higher.", "Counting from the valence-band top, the study from r²SCAN's energies, in the same gap, has (+1/−1) at 4.12 eV.", "At a charge of +1, its nearest Ge (at first 1.87 Å away) moves about 0.15 Å outwards. At a charge of −1, its nearest Ge (at first 1.87 Å away) moves about 0.2 Å inwards.", "The study in r²SCAN has these doubts, which the hybrid hasn't tested. A separate search, for the crystal's doping limits, found this defect lower, with a formation energy at the valence-band top of 5.37 eV at a charge of −1, though perhaps on another site. So a stable charge or a level may be missing or wrong here.", "HSE06 often makes so wide a gap too narrow, by a few tenths of an eV or, in the widest, by over 2 eV, so levels may lie further from one edge or both than is given, and one just inside the true gap may be missed."]}, "run_times": {"this_property": ["Our DFT code, r²SCAN single point (28 atoms, 36 k-points): 16 s on 4 vCPUs (AMD EPYC).", "Our DFT code, HSE06 single point with band energies (28 atoms, 18 k-points, bands at 2 k-points): 96 s on 16 vCPUs (Intel Xeon).", "Our DFT code, r²SCAN single point with band energies (28 atoms, 64 k-points, bands at 4 k-points): 31 s on 4 vCPUs (AMD EPYC).", "Our DFT code, r²SCAN DFPT Γ-point phonons, permittivity and Born charges with their ground state (28 atoms, 36 k-points, further k-points of its own for the field's response): 82 s on 16 vCPUs (Intel Xeon).", "pydefect, finite-size charge corrections, 8 runs: 2 to 3 s each on 4 vCPUs (AMD EPYC), summing to 19 s.", "Its runs, timed or not, include those on the perfect crystal, and the semilocal search for the defect's structures."]}}